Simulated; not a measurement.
{"material": "amorphous Al₀.₆Si₀.₄O₁.₇ on InGaP₂", "family": "amorphous insulators on silicon, germanium and other cubic channels", "design": {"channel": "InGaP2", "host": "Al", "guest": "Si", "share": 0.4, "nitrogen": 0}, "what": "one cell of amorphous Al₀.₆Si₀.₄O₁.₇", "formula": "Al26O73Si17", "method": "Quenched from the melt with the learned potential PET-MAD, which also gave the vibrations, and relaxed with its cell in r²SCAN (our DFT code). The gap with vibrations is from one snapshot, so its difference from the gap at rest is noisy. A gap is at Γ. It passes over one filled level for every 20 anions, and up to as many empty ones that are spread over fewer than ten atoms. The optical permittivity is from r²SCAN in VASP.", "check_against_measurements": {"summary": "This method failed its check, against internal photoemission from one group on 12 channels and photoemission from seven groups on silicon. Between channels, a change in the insulator's conduction edge over the channel's valence edge was 0.68 eV off (root mean square), where 0.5 was allowed and predicting no change gives 0.70. A change of insulator was 0.69 eV off for electrons, against 0.64, and 0.87 for holes, against 0.92. Without silica, both were about twice as far off as predicting no change. Against internal photoemission, the conduction edges of insulators other than silica lay 0.5 eV too low on silicon, on average, and 0.5 eV too high on germanium. Barriers for holes were 0.7 eV too high on average, and Al₂O₃'s and HfO₂'s on silicon 0.9 to 2.3 eV too high. Nine of the alloy channels weren't compared, SiGe among them. The channel's gap, which the barrier for electrons subtracts, is unchecked, as are the density, the permittivity and the bonds.", "properties": {}}, "caveats": ["By our own rule, a cell is partly crystallised if its cations' strongest Bragg peak is over half a perfect crystal's. Glassy ones have 0.15 to 0.4 of it, and some lie between.", "The hybrid's gaps of these glasses can miss those of real films by about 2 eV either way. Silica's is 9.9 eV against a measured 8.9 (Afanas'ev and Stesmans, 2000)."], "quench_ps": 13.8, "partly_crystallised": false, "density_g_cm3": 2.282, "optical_permittivity_zz": 2.23, "gap_ev": {"r2scan": 4.429, "hse06": 5.529, "dielectric_dependent_pbe0": 8.296, "dielectric_dependent_pbe0_with_vibrations": 8.14}, "cations": {"Al": {"anions_around": 4.154, "median_bond_angstrom": 1.779}, "Si": {"anions_around": 4.0, "median_bond_angstrom": 1.617}}, "largest_force_left_ev_angstrom": 0.062, "structure_from_learned_potential": {"lattice_angstrom": [[11.975, 0.0, 0.0], [0.0, 11.975, 0.0], [0.0, 0.0, 11.975]], "sites_fractional": [["O", 0.3217, 0.9954, 0.29], ["O", 0.0865, 0.9054, 0.5977], ["O", 0.6074, 0.9937, 0.305], ["O", 0.7688, 0.8639, 0.9489], ["Al", 0.313, 0.6711, 0.1324], ["Al", 0.2817, 0.4435, 0.5825], ["Al", 0.7237, 0.6794, 0.1753], ["Al", 0.4811, 0.4907, 0.3876], ["O", 0.3299, 0.6179, 0.273], ["O", 0.1564, 0.4624, 0.2594], ["O", 0.3232, 0.9829, 0.0708], ["Al", 0.5676, 0.1164, 0.357], ["O", 0.6691, 0.0261, 0.5683], ["O", 0.071, 0.5204, 0.9607], ["Al", 0.928, 0.4805, 0.9663], ["Si", 0.0533, 0.0038, 0.0588], ["Al", 0.8485, 0.6609, 0.7763], ["O", 0.2583, 0.4123, 0.9295], ["O", 0.4177, 0.71, 0.0449], ["Al", 0.6897, 0.5469, 0.3833], ["O", 0.9296, 0.7747, 0.7534], ["Al", 0.0921, 0.4883, 0.1186], ["O", 0.8417, 0.7366, 0.1173], ["Al", 0.732, 0.2643, 0.7389], ["O", 0.3414, 0.9766, 0.8563], ["O", 0.5513, 0.8766, 0.1078], ["Al", 0.9933, 0.3121, 0.7987], ["O", 0.4664, 0.1931, 0.2783], ["O", 0.6152, 0.4315, 0.4382], ["O", 0.6534, 0.2121, 0.4205], ["O", 0.3453, 0.5339, 0.6671], ["O", 0.2748, 0.1683, 0.9544], ["O", 0.9374, 0.3441, 0.9234], ["Al", 0.6548, 0.9127, 0.2027], ["O", 0.6368, 0.6795, 0.0472], ["O", 0.5866, 0.4978, 0.9081], ["O", 0.5522, 0.3258, 0.0585], ["O", 0.6959, 0.9058, 0.7447], ["O", 0.0567, 0.2579, 0.5436], ["Al", 0.3924, 0.2866, 0.3739], ["Si", 0.7497, 0.0149, 0.6791], ["Si", 0.6842, 0.8298, 0.8515], ["O", 0.6591, 0.773, 0.2717], ["Si", 0.1607, 0.2201, 0.6517], ["O", 0.7401, 0.4513, 0.0351], ["O", 0.4856, 0.9614, 0.6734], ["O", 0.3796, 0.7654, 0.7288], ["O", 0.9913, 0.6476, 0.516], ["Si", 0.9674, 0.3564, 0.6021], ["O", 0.1726, 0.6843, 0.6422], ["Si", 0.6332, 0.3838, 0.9647], ["Al", 0.9814, 0.243, 0.1509], ["Si", 0.6037, 0.3046, 0.5036], ["O", 0.1885, 0.6798, 0.4143], ["O", 0.0414, 0.4148, 0.6979], ["O", 0.272, 0.9254, 0.4904], ["O", 0.583, 0.8335, 0.5101], ["O", 0.8801, 0.292, 0.69], ["Si", 0.3726, 0.9503, 0.4059], ["Al", 0.4609, 0.3003, 0.1668], ["O", 0.4677, 0.2915, 0.4967], ["Si", 0.8427, 0.862, 0.0647], ["O", 0.1083, 0.0585, 0.4298], ["Al", 0.4213, 0.8876, 0.7786], ["O", 0.9682, 0.9016, 0.0386], ["O", 0.065, 0.2385, 0.2767], ["O", 0.9131, 0.4358, 0.5083], ["O", 0.7366, 0.5431, 0.2416], ["Si", 0.5566, 0.9534, 0.5633], ["O", 0.1589, 0.5024, 0.5042], ["O", 0.2031, 0.0968, 0.6165], ["O", 0.4509, 0.3982, 0.2791], ["Al", 0.9673, 0.8804, 0.67], ["Al", 0.8155, 0.4373, 0.162], ["O", 0.8452, 0.5801, 0.9007], ["O", 0.9949, 0.1218, 0.0761], ["Al", 0.2924, 0.7454, 0.337], ["O", 0.6567, 0.3117, 0.6238], ["O", 0.2545, 0.3086, 0.6238], ["O", 0.5501, 0.8274, 0.8958], ["O", 0.7825, 0.9457, 0.1491], ["Al", 0.1114, 0.1997, 0.4087], ["Al", 0.5636, 0.7674, 0.3858], ["Si", 0.2045, 0.5344, 0.9377], ["Al", 0.2405, 0.2943, 0.0096], ["Al", 0.2931, 0.6543, 0.7251], ["Al", 0.2317, 0.5318, 0.3662], ["O", 0.2185, 0.5754, 0.0762], ["O", 0.4151, 0.8194, 0.3747], ["O", 0.7054, 0.6985, 0.8207], ["Si", 0.2588, 0.9439, 0.1801], ["Al", 0.6956, 0.589, 0.934], ["O", 0.8741, 0.9831, 0.6426], ["O", 0.1294, 0.9772, 0.1722], ["Si", 0.8826, 0.5684, 0.5403], ["O", 0.8583, 0.3053, 0.189], ["O", 0.3475, 0.4709, 0.4436], ["O", 0.2422, 0.6304, 0.8601], ["O", 0.0956, 0.2131, 0.7676], ["O", 0.1394, 0.9984, 0.9539], ["Al", 0.1894, 0.3157, 0.2337], ["Si", 0.5322, 0.7749, 0.0264], ["O", 0.3121, 0.2972, 0.1423], ["O", 0.2621, 0.8041, 0.2019], ["O", 0.8442, 0.5697, 0.6668], ["Si", 0.161, 0.9954, 0.5358], ["O", 0.4724, 0.0249, 0.4622], ["O", 0.6857, 0.307, 0.8698], ["Si", 0.2714, 0.0345, 0.9518], ["Si", 0.1237, 0.6339, 0.5333], ["O", 0.9437, 0.5012, 0.1189], ["O", 0.1112, 0.3324, 0.0959], ["O", 0.7413, 0.1221, 0.7541], ["O", 0.7876, 0.6122, 0.4582], ["O", 0.5543, 0.6188, 0.3816], ["O", 0.2465, 0.2664, 0.3685]]}, "structure_after_r2scan": {"lattice_angstrom": [[11.872, 0.048, 0.203], [0.048, 12.077, 0.22], [0.203, 0.22, 11.921]], "sites_fractional": [["O", 0.313, 0.9854, 0.2954], ["O", 0.1057, 0.9283, 0.6448], ["O", 0.6076, 0.9976, 0.2906], ["O", 0.7751, 0.8605, 0.9362], ["Al", 0.3085, 0.6692, 0.124], ["Al", 0.2819, 0.4567, 0.5853], ["Al", 0.7241, 0.6781, 0.1716], ["Al", 0.4795, 0.4867, 0.3817], ["O", 0.3313, 0.6138, 0.2644], ["O", 0.1531, 0.461, 0.2619], ["O", 0.3252, 0.997, 0.0756], ["Al", 0.569, 0.1132, 0.3526], ["O", 0.6759, 0.0183, 0.5541], ["O", 0.0648, 0.5151, 0.9626], ["Al", 0.9206, 0.4729, 0.9711], ["Si", 0.0534, 0.0044, 0.062], ["Al", 0.8513, 0.6588, 0.7745], ["O", 0.2614, 0.4214, 0.934], ["O", 0.4158, 0.7041, 0.0327], ["Al", 0.688, 0.5435, 0.3834], ["O", 0.932, 0.7725, 0.7542], ["Al", 0.0862, 0.4865, 0.1213], ["O", 0.8432, 0.7363, 0.1103], ["Al", 0.7306, 0.258, 0.7343], ["O", 0.3511, 0.9889, 0.8601], ["O", 0.542, 0.867, 0.1079], ["Al", 0.9903, 0.3088, 0.8042], ["O", 0.4623, 0.1899, 0.2822], ["O", 0.6135, 0.4254, 0.432], ["O", 0.6522, 0.2077, 0.4153], ["O", 0.3436, 0.5544, 0.6561], ["O", 0.2775, 0.1791, 0.9529], ["O", 0.9368, 0.3386, 0.9313], ["Al", 0.6479, 0.9095, 0.1941], ["O", 0.6368, 0.6769, 0.0449], ["O", 0.5911, 0.4919, 0.9104], ["O", 0.5551, 0.3167, 0.0593], ["O", 0.7, 0.9008, 0.7333], ["O", 0.0632, 0.2651, 0.5499], ["Al", 0.3912, 0.2828, 0.3791], ["Si", 0.7522, 0.0117, 0.6667], ["Si", 0.6873, 0.8277, 0.8447], ["O", 0.6576, 0.7705, 0.2681], ["Si", 0.1679, 0.2302, 0.6573], ["O", 0.7449, 0.4372, 0.0367], ["O", 0.4913, 0.9619, 0.6702], ["O", 0.3704, 0.7769, 0.7382], ["O", 0.9882, 0.6525, 0.5079], ["Si", 0.9692, 0.3597, 0.6064], ["O", 0.1669, 0.6986, 0.631], ["Si", 0.6395, 0.3766, 0.9649], ["Al", 0.9807, 0.2384, 0.1625], ["Si", 0.6029, 0.2982, 0.4998], ["O", 0.1878, 0.682, 0.4046], ["O", 0.0367, 0.4164, 0.7035], ["O", 0.2788, 0.9303, 0.5079], ["O", 0.5845, 0.8281, 0.5077], ["O", 0.8801, 0.29, 0.6936], ["Si", 0.372, 0.9447, 0.4096], ["Al", 0.4594, 0.2962, 0.1687], ["O", 0.4659, 0.2857, 0.5], ["Si", 0.8435, 0.861, 0.0539], ["O", 0.1079, 0.0575, 0.4507], ["Al", 0.422, 0.8943, 0.781], ["O", 0.9697, 0.906, 0.031], ["O", 0.0649, 0.233, 0.2859], ["O", 0.9166, 0.4398, 0.5107], ["O", 0.7323, 0.5409, 0.2393], ["Si", 0.561, 0.9481, 0.5574], ["O", 0.1566, 0.5098, 0.5078], ["O", 0.2228, 0.1157, 0.6142], ["O", 0.4514, 0.3936, 0.2782], ["Al", 0.9746, 0.887, 0.6832], ["Al", 0.8102, 0.4292, 0.1686], ["O", 0.8431, 0.575, 0.8998], ["O", 0.9946, 0.1201, 0.0877], ["Al", 0.2991, 0.7409, 0.3273], ["O", 0.6586, 0.3069, 0.6174], ["O", 0.257, 0.3253, 0.6372], ["O", 0.5525, 0.8293, 0.8929], ["O", 0.7749, 0.9427, 0.1328], ["Al", 0.1117, 0.1967, 0.419], ["Al", 0.5631, 0.7611, 0.3873], ["Si", 0.1975, 0.5387, 0.936], ["Al", 0.2419, 0.3005, 0.0124], ["Al", 0.2854, 0.6689, 0.7183], ["Al", 0.2288, 0.5308, 0.3639], ["O", 0.208, 0.5813, 0.0735], ["O", 0.414, 0.8146, 0.3771], ["O", 0.7052, 0.6971, 0.8177], ["Si", 0.258, 0.9426, 0.1806], ["Al", 0.6928, 0.5881, 0.9307], ["O", 0.881, 0.9831, 0.6355], ["O", 0.1253, 0.9664, 0.1746], ["Si", 0.8815, 0.5708, 0.5369], ["O", 0.856, 0.2998, 0.2034], ["O", 0.3448, 0.47, 0.4418], ["O", 0.2259, 0.6345, 0.851], ["O", 0.0959, 0.2128, 0.7718], ["O", 0.1447, 0.0084, 0.9575], ["Al", 0.1872, 0.3148, 0.2388], ["Si", 0.5304, 0.7715, 0.0226], ["O", 0.311, 0.2977, 0.1446], ["O", 0.2701, 0.8031, 0.1934], ["O", 0.8417, 0.5736, 0.6646], ["Si", 0.1732, 0.0058, 0.557], ["O", 0.4761, 0.0174, 0.4563], ["O", 0.6897, 0.3022, 0.8669], ["Si", 0.2765, 0.0465, 0.9539], ["Si", 0.1213, 0.6412, 0.5273], ["O", 0.9368, 0.4964, 0.1234], ["O", 0.1092, 0.3323, 0.1027], ["O", 0.7348, 0.1158, 0.7413], ["O", 0.7854, 0.6087, 0.4534], ["O", 0.5512, 0.6148, 0.3832], ["O", 0.2448, 0.2657, 0.3742]]}, "run_times": ["r²SCAN and HSE06 on the channel's crystal in our DFT code (8 atoms): 85 s on 16 vCPUs (Intel Xeon).", "melt, quench and vibrations of the glass with PET-MAD, 6 runs (116 atoms): 2,317 to 2,415 s each on 4 vCPUs (AMD EPYC).", "r²SCAN relaxation of the glass in our DFT code, 6 runs (116 atoms): 118 to 211 s each on 16 vCPUs (AMD EPYC, Intel Xeon).", "levels of the glass in our DFT code, once with HSE06 and twice with dielectric-dependent PBE0, 6 runs (116 atoms): 167 to 314 s each on 16 vCPUs (AMD EPYC, Intel Xeon).", "melt and quench of the insulator on the channel with PET-MAD, 10 runs (254 atoms): 779 to 1,832 s each on 16 vCPUs (AMD EPYC, Intel Xeon).", "r²SCAN relaxation of the stack in our DFT code, 10 runs (254 atoms): 167 to 515 s each on 16 vCPUs (AMD EPYC, Intel Xeon)."]}